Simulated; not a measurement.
{"formula": "CuSeF", "space_group": "P2/m", "property": "magnetic moments under pressure", "method": {"name": "r²SCAN, from cells of slightly less and more volume with the shape and atoms relaxed, at 0 K", "program": "dft", "known_error": "In our tests of r²SCAN on three strongly magnetic metals, the net moment's fall with pressure was within 12% of the measured one in two of them, but three times too small in YFe₂, and in 29 crystals whose d ln m/d ln V was 1 or more, another meta-GGA found no magnetic order in half, and typically differed by a factor of two in the rest."}, "notes": ["The remaining notes are on the crystal's structure and ground state.", "Without a U, r²SCAN can turn an insulating oxide or halide with moments into a metal."], "caution": "Some of these results are doubtful; see the notes after them.", "structure": {"cell": {"a": 4.981, "b": 3.397, "c": 5.677, "beta": 104.9}, "sites": [["Cu", "1a", 0, 0, 0], ["Cu", "1h", 0.5, 0.5, 0.5], ["Se", "2m", 0.2024, 0, 0.6503], ["F", "2n", 0.2501, 0.5, 0.1606]], "relaxed_in": "r²SCAN", "starting_structure": "a calculated one from the Open Quantum Materials Database"}, "values": {"log_moment_slope_with_log_volume": null, "hydrostatic_bulk_modulus_GPa": null}, "ground_state": {"method": "r²SCAN", "program": "dft", "energy_above_hull_meV_per_atom": 91, "magnetic_order": "antiferromagnetic", "kind_of_order_is_decided_in_this_method": false}, "notes_on_the_results": {"notes": ["Under pressure the cell has a strain that costs next to nothing, so no slope is given.", "Its elastic constants didn't settle whether the structure is mechanically stable, and these results are for it with its symmetry kept.", "The remaining notes are on the crystal's structure and ground state.", "Another structure of this formula, one from Alexandria in space group C2/m, lies 13 meV per atom below the crystal.", "The magnetic order is undecided, since the lowest states are too close to rank with confidence. DFT often gives a metal weak moments that the real one lacks, so this one's may not be real."]}, "run_times": {"this_property": ["r²SCAN relaxation in a fixed cell, 7 runs (12 atoms, 480 k-points, spin-polarised): from 1.9 min (10 steps) to 3.3 min (12 steps) on 16 vCPUs, summing to 16 min."]}}